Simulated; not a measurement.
{"formula": "NaBiMoO4(SO4)", "space_group": "I-4", "property": "electric field gradients and quadrupole couplings", "method": {"name": "r²SCAN", "program": "dft", "known_error": "In our tests on 74 crystals, 83 quadrupole couplings of various elements lay typically 10% from the measured ones, and within 25% four times in five, though small ones can be far off."}, "notes": ["The gradients are for atoms at rest. Vzz is the tensor's principal value of largest size. A coupling is the size of eQVzz/h, for the isotope's tabulated quadrupole moment Q (Stone, IAEA, INDC(NDS)-0833, 2021, and for Bi arXiv:2503.19488). A site's number counts its element's sites in the structure's order. The gradients are calculated with harder PAW data than usual, which can change the gradients at elements other than Bi by about a tenth.", "Spin–orbit coupling is left out, which can move the gradients at and beside Bi. In our tests it moved some heavy elements' by next to nothing, and Bi's in Bi₂Se₃ by over half.", "The remaining notes are on the crystal's structure and ground state.", "With spin–orbit coupling a gap in r²SCAN is usually too narrow, so it needn't be nearer the real one than the gap without."], "structure": {"cell": {"a": 5.094, "c": 11.65}, "sites": [["Na", "2a", 0, 0, 0], ["Bi", "2c", 0, 0.5, 0.25], ["Mo", "2b", 0, 0, 0.5], ["S", "2d", 0, 0.5, 0.75], ["O", "8g", 0.1313, 0.2978, 0.8222], ["O", "8g", 0.1286, 0.7384, 0.417]], "relaxed_in": "r²SCAN", "starting_structure": "a calculated one from the Open Quantum Materials Database"}, "values": {"sites": {"Na": {"Vzz_1e21_V_per_m2": 0.33, "asymmetry": 0.0, "isotope": "23Na", "quadrupole_coupling_size_MHz": 0.828, "highest_NQR_line_MHz": 0.414}, "Bi": {"Vzz_1e21_V_per_m2": -21.4, "asymmetry": 0.0, "Vzz_axis": "along c", "isotope": "209Bi", "quadrupole_coupling_size_MHz": 219, "highest_NQR_line_MHz": 36.4}, "Mo": {"Vzz_1e21_V_per_m2": 5.14, "asymmetry": 0.0, "isotope": "95Mo", "quadrupole_coupling_size_MHz": 2.73, "highest_NQR_line_MHz": 0.82}, "S": {"Vzz_1e21_V_per_m2": 0.8, "asymmetry": 0.0, "isotope": "33S", "quadrupole_coupling_size_MHz": 1.35, "highest_NQR_line_MHz": 0.673}, "O1": {"Vzz_1e21_V_per_m2": 13.9, "asymmetry": 0.26, "isotope": "17O", "quadrupole_coupling_size_MHz": 8.63, "highest_NQR_line_MHz": 2.55}, "O2": {"Vzz_1e21_V_per_m2": 4.16, "asymmetry": 0.61, "isotope": "17O", "quadrupole_coupling_size_MHz": 2.58, "highest_NQR_line_MHz": 0.727}}}, "ground_state": {"method": "r²SCAN", "program": "dft", "energy_above_hull_meV_per_atom": 15, "magnetic_order": "none"}, "notes_on_the_results": {"notes": ["By Löwdin's projections, Bi's p orbital along the axis of Vzz holds 0.49 electrons, and the two across it 0.45 each on average. These counts move charge from anions to cations, so they compare only between sites with like neighbours, and to about 0.03 electron. In our tests an imbalance of under 0.2 electron followed the gradient poorly.", "The remaining notes are on the crystal's structure and ground state.", "Without spin–orbit coupling, a wide gap in r²SCAN of an oxide of Bi is typically within about 10% of the measured edge of absorption."]}, "run_times": {"this_property": ["r²SCAN single point with electric field gradients (12 atoms, 256 k-points, 800 eV cutoff): 48 s on 4 vCPUs (Intel Xeon).", "r²SCAN single point (12 atoms, 256 k-points): 19 s on 4 vCPUs (Intel Xeon).", "Together these used 4.5 vCPU-minutes."]}}